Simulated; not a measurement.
{"title": "Diffusion of Cd through Au, by vacancies", "series": ["Cd in elemental metals, on the host's site", "Guests in Au, on the host's site"], "method": "Plane-wave PAW DFT in our DFT code, in a neutral periodic cell of the ideal crystal, of fixed size, at 0 K, with no zero-point energy or spin–orbit coupling. The learned potential PET-MAD-S 1.6 proposed starting structures, and gives none of the values. r²SCAN relaxed them with quicker settings: a 2×2×2 k-mesh, a smearing of 0.2 eV, coarser grids, larger cores for a host's late metals, and plane waves that fade out around 390 eV. r²SCAN's energies are single points at those structures, on a 6×6×6 mesh (interpolated from a coarser one) with that cutoff at 450 eV and a search for lower electronic and magnetic states, and are extrapolated from a smearing of 0.1 eV to none. PBEsol, RPBE and optB86b-vdW gave single points on the coarse mesh, with spin only where r²SCAN has moments and with those structures stretched to each one's own lattice, and take r²SCAN's correction for the mesh.", "search": "The potential found 3 forms and tried 17 paths between them. r²SCAN then made 4 relaxations, screened the saddles that could matter by single points, and made 4 climbing-image elastic bands, from bent starts. No saddle's vibrations were calculated. The search allows one vacancy, within 5.3 Å of the guest, and at most one host atom on a wrong site, so it leaves out clusters of vacancies. This is diffusion through the perfect lattice, while in a real film grain boundaries are often much faster.", "definitions": "The migration barrier is the highest saddle of the lowest path found on which the guest can travel without end, over the defect's lowest form. The pair has to travel as a whole, so the vacancy must also get round the guest, or leave it and come back. A binding energy is positive where the two attract. The activation energies are the highest saddle over the lone guest on its site, with and without the cost of making the vacancy, and hold at low temperature while few guests are paired. But where a vacancy costs less than the binding energy, most guests on these sites are paired in equilibrium, so the one with equilibrium vacancies counts from the pair, and equals the migration barrier. Clusters aren't allowed for. A guest that prefers another sort of site has to pay that difference too. A removed host atom joins the host. A relaxation volume is by how much the defect would swell a free crystal, and directions are on the conventional cell's three axes.", "known_errors": "Against measurements, the main method's activation energies were 7% off on average (0.23 eV, and at worst 32% too low, for Pt in Pt) for self-diffusion in 9 metals, and 6% off on average (0.22 eV, and at worst 17% too high, for Al in Zr) for 14 solutes in Ni, W, Ti and Zr. Differences between guests in one host were off by 0.28 eV, which is 74% of their mean size, and 10 of the 11 over 0.3 eV had the right sign. That misses our mark for the differences. The barrier wasn't checked apart from the other terms. In tests, a final mesh 1.6 times as dense moved 9 barriers by 0.01 eV on average (0.4% of their size, and 0.03 eV at most), and 21 vacancies' formation energies by 0.03 eV on average (1.4% of their size, and 0.13 eV at most). Cells of twice the size moved 14 barriers by 0.09 eV on average (3.0% of their size, and 0.39 eV at most), and 12 vacancies' formation energies by 0.07 eV on average (2.3% of their size, and 0.29 eV at most). VASP in our DFT code's place moved 7 barriers by 0.01 eV on average (0.3% of their size, and 0.02 eV at most), and 4 vacancies' formation energies by 0.01 eV on average (0.3% of their size, and 0.02 eV at most). The search can miss a lower path or form. Of 53 routes that a test searched again, twice as hard and with other potentials, 4 ended with a saddle or a resting form over 0.1 eV lower, and 2 with one that much higher, by up to 23% of the barrier. Binding energies are less sure in proportion. The denser mesh moved 7 of them by 0.03 eV on average (9% of their size, and 0.06 eV at most), and the larger cells moved 10 by 0.04 eV (10%, and 0.14 eV at most).", "host": {"name": "Au", "structure": "face-centred cubic", "space_group": "Fm-3m (225)", "r²SCAN lattice constants, Å": [4.125, 4.125, 4.125], "r²SCAN bulk modulus, GPa": 154, "supercell": "108 sites, at least 12.37 Å from their images"}, "values": {"migration barrier, eV": {"r²SCAN": 0.47, "PBEsol": 0.64, "RPBE": 0.44, "optB86b-vdW": 0.54}, "vacancy's formation energy, eV": {"r²SCAN": 0.43, "PBEsol": 0.66, "RPBE": 0.29, "optB86b-vdW": 0.61}, "activation energy with equilibrium vacancies, eV": {"r²SCAN": 0.87, "PBEsol": 1.28, "RPBE": 0.69, "optB86b-vdW": 1.13}, "binding energy of the lowest pair, eV": {"r²SCAN": 0.03, "PBEsol": 0.02, "RPBE": 0.03, "optB86b-vdW": 0.03}, "activation energy at a fixed concentration of vacancies, eV": {"r²SCAN": 0.44, "PBEsol": 0.62, "RPBE": 0.41, "optB86b-vdW": 0.52}, "r²SCAN binding energy of a pair 5.05 Å apart, eV": 0.0, "the path's highest hop that moves the guest": {"in which": "the guest moves 2.68 Å", "its top over the lowest pair, eV": {"r²SCAN": 0.38, "PBEsol": 0.49, "RPBE": 0.35, "optB86b-vdW": 0.42}}, "directions": "That barrier is for travel in all three dimensions.", "agreement": "r²SCAN, PBEsol, RPBE and optB86b-vdW put the migration barrier from 0.44 to 0.64 eV, a spread of 43% of r²SCAN's value."}, "rates": {"about": "Each is log₁₀ of a rate in s⁻¹, as ν exp(−E/kT) with that functional's energy. ν is 1.1 THz, the frequency in a sine-shaped well of the limiting hop's r²SCAN height, length and mass. That leaves out the entropy and the number of equivalent hops, which can add two or more decades, and an error of 0.1 eV is 0.75 decades at 400 °C.", "one pair's passages over the highest saddle": {"100 °C": {"r²SCAN": 5.7, "PBEsol": 3.4, "RPBE": 6.1, "optB86b-vdW": 4.7}, "400 °C": {"r²SCAN": 8.6, "PBEsol": 7.2, "RPBE": 8.8, "optB86b-vdW": 8.0}, "800 °C": {"r²SCAN": 9.9, "PBEsol": 9.0, "RPBE": 10.0, "optB86b-vdW": 9.5}}, "one guest atom's, with equilibrium vacancies": {"100 °C": {"r²SCAN": 0.3, "PBEsol": -5.3, "RPBE": 2.7, "optB86b-vdW": -3.2}, "400 °C": {"r²SCAN": 5.5, "PBEsol": 2.5, "RPBE": 6.9, "optB86b-vdW": 3.6}, "800 °C": {"r²SCAN": 8.0, "PBEsol": 6.0, "RPBE": 8.8, "optB86b-vdW": 6.8}}}, "the lowest form, in r²SCAN": {"form": "The guest is on a site of Au, 0.12 Å from its centre. Empty site: Au (2.8 Å from the guest).", "guest's nearest atoms' distances, Å": {"Au": [2.85, 2.85, 2.85, 2.85, 2.91, 2.91, 2.96, 2.96, 2.96, 2.96, 3.01]}, "guest's Bader charge, e": 0.71, "guest's Bader volume, Å³": 15.5, "guest's moment, μB": 0.0, "relaxation volume, Å³": -5.0, "atoms around the guest (x y z from it, Å)": "Au 0.05 -1.98 -2.05; Au -1.98 0.05 -2.05; Au 0.05 -1.98 2.05; Au -1.98 0.05 2.05; Au -1.98 2.13 0.00; Au 2.13 -1.98 0.00; Au 2.13 0.07 -2.06; Au 0.07 2.13 -2.06; Au 2.13 0.07 2.06; Au 0.07 2.13 2.06; Au 2.13 2.13 0.00"}, "the highest saddle, in r²SCAN": {"on a hop in which": "an atom of Au moves 2.77 Å", "that atom's nearest atoms' distances, Å": {"Au": [2.69, 2.69, 2.69, 2.69, 3.07, 3.12, 3.14], "Cd": [3.05]}, "guest's nearest atoms' distances, Å": {"Au": [2.85, 2.85, 2.87, 2.9, 2.91, 2.91, 2.99, 2.99, 2.99, 2.99, 3.05, 3.06]}, "guest's Bader charge, e": 0.72, "guest's Bader volume, Å³": 15.1, "guest's moment, μB": 0.0, "relaxation volume, Å³": -1.8, "atoms around the guest (x y z from it, Å)": "Au -1.95 0.11 -2.08; Au -1.95 0.11 2.08; Au 2.04 -2.02 0.00; Au -1.92 2.17 0.00; Au 0.16 -1.87 2.22; Au 0.16 -1.87 -2.22; Au 2.19 0.14 2.03; Au 2.19 0.14 -2.03; Au 0.11 2.18 -2.05; Au 0.11 2.18 2.05; Au -0.95 -2.90 0.00; Au 2.14 2.19 0.00"}, "path": {"about": "Energies here are r²SCAN's with the quicker settings, over form A, which is the lowest with the final ones. These hops can be repeated without end, and each round advances the guest by 2.06 Å along [0 1 0] on average.", "forms": {"A": {"energy, eV": 0.0, "form": "The guest is on a site of Au, 0.12 Å from its centre. Empty site: Au (2.8 Å from the guest)."}, "B": {"energy, eV": 0.01, "form": "The guest is on a site of Au, 0.01 Å from its centre. Empty site: Au (4.1 Å from the guest)."}}, "hops": [{"from": "A", "to": "B", "in which": "an atom of Au moves 2.77 Å", "top, eV": 0.41}, {"from": "B", "to": "A", "in which": "an atom of Au moves 2.77 Å", "top, eV": 0.41}, {"from": "A", "to": "A", "in which": "the guest moves 2.68 Å", "top, eV": 0.35}]}, "run_times": ["r²SCAN relaxation of the perfect supercell, in our DFT code (108 atoms): 112 s on 16 vCPUs (AMD EPYC).", "r²SCAN single points at the full cutoff, on the fine mesh with a search for lower electronic states, and on the coarse mesh, in our DFT code, 8 runs (107 to 108 atoms): 38 to 41 s each on one H100.", "single points in PBEsol, RPBE, optB86b-vdW, in our DFT code, 4 runs (107 to 108 atoms): 10 to 31 s each on one H100.", "relaxations of a reference crystal or molecule in each functional, in our DFT code, 4 runs (1 to 2 atoms): 12 to 22 s each on 8 vCPUs (AMD EPYC, Intel Xeon, Intel Xeon 6975P-C, Intel Xeon Platinum 8488C).", "a search for forms and paths with the learned potential PET-MAD-S 1.6, which only proposes structures (107 atoms): 336 s on 8 vCPUs (AMD EPYC).", "a stretch of the search for the lowest path, which is many r²SCAN relaxations and elastic bands, in our DFT code (107 atoms): 83 s on one H100.", "a search for single sites' forms with the learned potential PET-MAD-S 1.6, which only proposes structures, 2 runs (107 to 108 atoms): 165 to 205 s each on 4 vCPUs (AMD EPYC, Intel Xeon).", "r²SCAN relaxations of one site, in our DFT code, 2 runs (107 to 108 atoms): 84 to 126 s each on 8 vCPUs (AMD EPYC, AMD EPYC 9755)."]}